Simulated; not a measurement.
{"formula": "TlCu2OsCl8", "space_group": "P-1", "property": "relaxed structure and formation energy", "method": {"name": "r²SCAN+rVV10", "program": "our DFT code", "known_error": "On compounds with a large volume per atom in our tests, it missed measured formation enthalpies by 0.06 eV per atom and volumes by 1.7% on average. Its competing phases and elements may have used any of our builds. Put on one zero, their energies agreed within 0.13 meV per atom in nine of ten, but about one magnetic run in fifty ended in another state."}, "notes": ["The values with spin–orbit coupling rest on a further run, with no atom moved and the spins started along c. All the others leave it out. In our tests on six compounds, our DFT code and VASP differed by 0.01 eV per atom on average in the coupling's effect on the formation energy.", "The hull is built from a list of measured and predicted phases of these elements, in the same method. Most of those were relaxed by a learned potential and then loosely by DFT, which in a few left the potential's cell as it was.", "In our tests the cohesive energies of 22 transition metals missed by 0.4 eV per atom on average, and a compound carries its elements' errors in proportion.", "Without spin–orbit coupling, which lowers free atoms of Tl, Pb, Bi and Po, the cohesive energy is too high.", "A label such as Cl1 counts that element's sites, in the structure's order.", "The formation energy is relative to hcp Tl, fcc Cu, hcp Os and Cl₂ molecules.", "Our list of phases has no other structure of this formula, so none was compared.", "r²SCAN binds monovalent Cu in halides too weakly against divalent Cu and the metal, by 0.3 to 0.5 eV for each Cu atom in our tests against measurement. So it makes the real CuCl, CuBr and CuI unstable, and halides with less Cu too stable.", "A non-collinear magnetic order, of which none was calculated, may be lower.", "Without a U, r²SCAN+rVV10 can turn an insulating oxide or halide with moments into a metal.", "The magnetic orders were compared without spin–orbit coupling, which is strong on Os, and can change which is lowest.", "r²SCAN+rVV10 can give a metal moments that are too large, or that the real one lacks, and can choose the wrong order."], "caution": "Some of these results are doubtful; see the notes after them.", "values": {"formation_energy_eV_per_atom": -0.801, "energy_above_hull_meV_per_atom": 48, "cohesive_energy_eV_per_atom": 3.28, "band_gap_eV": 0.0, "states_at_fermi_level_per_eV_per_atom": 0.18, "unenhanced_sommerfeld_coefficient_mJ_per_K2_per_mol_of_atoms": 0.42, "density_g_per_cm3": 4.61, "volume_Å3_per_atom": 24.17, "magnetic_order": "antiferromagnetic", "kind_of_order_is_decided_in_this_method": true, "net_moment_μB_per_formula_unit": 0.0, "formation_energy_with_spin_orbit_eV_per_atom": -0.79, "band_gap_with_spin_orbit_eV": 0.0, "states_at_fermi_level_with_spin_orbit_per_eV_per_atom": 0.15, "dimensions_of_bonding": 3, "is_polar": false, "nearest_neighbours_Å": {"Cu–Cl": 2.24, "Os–Cl": 2.29, "Tl–Cl": 3.13}, "neighbours": {"Tl": "8 Cl at 3.13 to 3.46 Å [2 more Cl at 4.02 Å]", "Cu": "4 Cl (2 at 2.24, 1 at 2.29 and 1 at 2.41 Å) [CuCl₄, with angles of 96 to 143°]", "Os": "6 Cl (2 at 2.29, 2 at 2.34 and 2 at 2.36 Å) [OsCl₆ octahedron]", "Cl1": "1 Os at 2.36 Å, 1 Cu at 2.41 Å (Os–Cl–Cu 118°) and 1 Tl at 3.32 Å", "Cl2": "1 Os at 2.29 Å and 1 Tl at 3.13 Å (Os–Cl–Tl 106°)", "Cl3": "1 Cu at 2.24 Å and 1 Os at 2.34 Å (Cu–Cl–Os 107°)", "Cl4": "2 Cu at 2.24 and 2.29 Å (84° apart) and 2 Tl at 3.28 and 3.46 Å"}, "shortest_distances_of_other_pairs_Å": {"Cu–Cu": 3.04, "Cu–Os": 3.69}, "lowest_mixture_of_other_formulas": [{"formula": "CuCl2", "space_group": "C2/m", "share_of_atoms": 0.5, "formation_energy_eV_per_atom": -0.804, "structure_is_from": "the Materials Project"}, {"formula": "Tl2OsCl6", "space_group": "I4/mmm", "share_of_atoms": 0.375, "formation_energy_eV_per_atom": -1.005, "structure_is_by_analogy": true}, {"formula": "OsCl4", "space_group": "Cmmm", "share_of_atoms": 0.104, "formation_energy_eV_per_atom": -0.676, "structure_is_from": "the Materials Project"}, {"formula": "Os", "share_of_atoms": 0.021}], "energy_above_that_mixture_meV_per_atom": 48}, "structure": {"cell": {"a": 5.926, "b": 6.456, "c": 8.041, "alpha": 72.88, "beta": 80.83, "gamma": 85.56}, "sites": [["Tl", "1a", 0, 0, 0], ["Cu", "2i", 0.4754, 0.5245, 0.8101], ["Os", "1g", 0, 0.5, 0.5], ["Cl", "2i", 0.08, 0.5157, 0.7742], ["Cl", "2i", 0.1649, 0.8295, 0.3687], ["Cl", "2i", 0.3498, 0.3129, 0.4602], ["Cl", "2i", 0.5104, 0.7702, 0.9598]], "relaxed_in": "r²SCAN+rVV10", "before_relaxation": {"source": "a calculated one from the Alexandria database", "space_group": "P-1", "cell": {"a": 6.105, "b": 6.996, "c": 8.337, "alpha": 71.13, "beta": 83.66, "gamma": 87.08}, "sites": [["Tl", "1a", 0, 0, 0], ["Cu", "2i", 0.4815, 0.5243, 0.8169], ["Os", "1g", 0, 0.5, 0.5], ["Cl", "2i", 0.1101, 0.4862, 0.7664], ["Cl", "2i", 0.1579, 0.815, 0.3765], ["Cl", "2i", 0.3315, 0.338, 0.4414], ["Cl", "2i", 0.4748, 0.7619, 0.9591]]}}, "notes_on_the_results": {"notes": ["DFT reaches this structure both by itself and after a learned potential has taken the relaxation's first steps. No distortion of lower symmetry was looked for, except any that an order of spins or orbitals brings, so the crystal may be unstable against one.", "The states at the Fermi level are averaged over about 0.1 eV. Its bands overlap so little that this average may be what gives it most of them, so they and the Sommerfeld coefficient are only rough.", "Through its 8 Cl, Tl shares edges with 2 Tl, 2 Cu and 2 Os, and corners with 6 Cu. Through its 4 Cl, Cu shares edges with 1 Tl and 1 Cu, and corners with 3 Tl and 2 Os. Through its 6 Cl, Os shares edges with 2 Tl, and corners with 4 Cu.", "Any gap is under 0.05 eV, as the valence and conduction bands touch or nearly do.", "With spin–orbit coupling any gap is at most 0.05 eV."]}, "run_times": {"relaxation_and_ground_state": ["The learned potential PET-MAD, first guess at the structure, which DFT may not use (12 atoms): 15 s on 4 vCPUs (AMD EPYC).", "Our DFT code, r²SCAN+rVV10 single point, 32 runs: from 8 s (12 atoms, 36 k-points, spin-polarised) to 49 s (24 atoms, 40 k-points, spin-polarised, light settings) on 16 vCPUs, summing to 10 min.", "Our DFT code, r²SCAN+rVV10 relaxation, 5 runs (spin-polarised): from 16 s (12 atoms, 60 k-points, 2 steps) to 69 s (24 atoms, 168 k-points, 5 steps) on 16 vCPUs, summing to 3.7 min.", "Our DFT code, r²SCAN+rVV10 single point with band energies, 3 runs (24 atoms, 168 k-points, spin-polarised): from 55 s (bands at 45 k-points) to 84 s (bands at 249 k-points) on 16 vCPUs, summing to 3.6 min.", "Our DFT code, r²SCAN+rVV10 single point with density of states (24 atoms, 40 k-points, 320-point k-mesh for the density of states, spin-polarised): 56 s on 16 vCPUs (AMD EPYC).", "Our DFT code, r²SCAN+rVV10+SOC single point with density of states (24 atoms, 40 k-points, 320-point k-mesh for the density of states): 47 min on 16 vCPUs (Intel Xeon).", "Our DFT code, r²SCAN+rVV10+SOC single point with band energies (24 atoms, 40 k-points, bands at 13 k-points): 3.0 min on 16 vCPUs (Intel Xeon).", "Together these used 18 vCPU-hours."]}}